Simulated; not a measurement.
{"formula": "MgHgS2", "space_group": "P-4m2", "property": "Raman spectrum", "method": {"name": "harmonic modes at Γ, from force constants, Born charges and Raman tensors by perturbation theory in r²SCAN, with Placzek's formula for a powder's areas at 532 nm and 300 K, off resonance", "program": "The DFT code, with our own scripts for the modes, their symmetries and their areas", "known_error": "In our tests on 40 insulators, half of 110 measured Raman lines were met within 1.4%, and nine in ten within 7%; the line of largest area was the one that is measured strongest in 8 of 10 crystals (whose spectra we took from memory), and no efficiency was set against a measured one."}, "notes": ["Strongest means of largest area. Widths aren't calculated, and a narrow line may stand taller.", "Only a few kinds of bond are examined in naming a mode's motion, so it may also stretch others.", "Stability away from Γ wasn't calculated.", "The values leave out spin–orbit coupling.", "The remaining notes are on the crystal's structure and ground state.", "The gap in r²SCAN is typically 20 to 30% too narrow, by our tests."], "caution": "Some of these results are doubtful; see the notes after them.", "values": {"lines_allowed_by_symmetry": 6, "strongest_line_cm-1": 53, "strongest_line_percent_of_area": 85, "strongest_line_efficiency_1e-9_per_cm_per_sr": 3000, "total_efficiency_1e-9_per_cm_per_sr": 3600, "lines": [{"frequency_cm-1": 53, "symmetry": "E", "area_percent_of_strongest": 100, "kinetic_energy_and_motion": "S 42%, Mg 33%, Hg 25%"}, {"frequency_cm-1": 156, "symmetry": "B2", "area_percent_of_strongest": 4, "kinetic_energy_and_motion": "S 55%, Hg 30%; stretches Hg–S"}, {"frequency_cm-1": 223, "symmetry": "E", "area_percent_of_strongest": 1, "kinetic_energy_and_motion": "S 89%; stretches Hg–S"}, {"frequency_cm-1": 279, "symmetry": "A1", "area_percent_of_strongest": 10, "kinetic_energy_and_motion": "S 100%; stretches Hg–S"}, {"frequency_cm-1": 310, "symmetry": "B2", "area_percent_of_strongest": "<1", "kinetic_energy_and_motion": "Mg 77%, S 23%; stretches Mg–S"}, {"frequency_cm-1": 347, "symmetry": "E", "area_percent_of_strongest": "<1", "kinetic_energy_and_motion": "Mg 53%, S 47%; stretches Mg–S"}], "optical_modes_by_where_symmetry_allows_them": {"Raman": "A1", "Raman and infrared": "2B2 + 3E"}, "mean_electronic_permittivity": 5.64}, "structure": {"cell": {"a": 4.121, "c": 5.711}, "sites": [["Mg", "1a", 0, 0, 0], ["Hg", "1c", 0.5, 0.5, 0.5], ["S", "2g", 0, 0.5, 0.233]], "relaxed_in": "r²SCAN", "starting_structure": "a calculated one, made by putting other elements into a structure from the Materials Project or the Crystallography Open Database and relaxing it with the learned potential PET-OMat"}, "ground_state": {"method": "r²SCAN", "program": "dft", "energy_above_hull_meV_per_atom": 37, "magnetic_order": "none"}, "notes_on_the_results": {"notes": ["With a least direct gap of only 1.52 eV in r²SCAN, the Raman strengths are rough, and in our test a gap of 1.2 eV gave ZnO the wrong strongest line. They grow fast as a gap narrows, so any error in the gap shows in them, and a laser of 2.33 eV that is near the real gap, or above it, gives other strengths, by resonance.", "Polar modes are given at their transverse frequencies, with only the Raman area that is scattered within about 15 cm⁻¹ of those. Their longitudinal and oblique waves scatter at other frequencies, up to 382 cm⁻¹, and are left out of the lines, the total and the shares."]}, "run_times": {"this_property": ["r²SCAN DFPT Γ-point phonons, permittivity and Born charges with their ground state (4 atoms, 150 k-points, 700-point k-mesh for the density and further k-points of its own for the field's response): 42 s on 4 vCPUs (AMD EPYC).", "r²SCAN DFPT Γ-point phonons with their ground state (4 atoms, 576 k-points): 13 s on 16 vCPUs (AMD EPYC).", "r²SCAN DFPT Raman tensors and χ⁽²⁾ with their ground state (4 atoms, 144 k-points, 1,296-point k-mesh for the density and further k-points of its own for the field's response): 2.4 min on 16 vCPUs (Intel Xeon).", "Together these used 44 vCPU-minutes."]}}